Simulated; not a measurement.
{"formula": "La2ZnMnO6", "space_group": "R-3", "property": "electric field gradients and quadrupole couplings", "method": {"name": "r²SCAN+U (U = 1.7 eV on Mn)", "program": "dft", "known_error": "In our tests on 74 crystals, none a known magnet or with a U, 83 quadrupole couplings lay typically 10% from the measured ones, but small ones can be far off, and in four salts with nearly degenerate d orbitals Fe's Mössbauer splittings were mostly 1.6 to 3 times too large."}, "notes": ["The gradients are for atoms at rest. Vzz is the tensor's principal value of largest size. A coupling is the size of eQVzz/h, for the isotope's tabulated quadrupole moment Q (Stone, IAEA, INDC(NDS)-0833, 2021).", "The gradients are those of the magnetic state, whose order, uneven filling of the orbitals or slight distortion can give a site a gradient or an asymmetry that the structure's symmetry forbids. Where it makes a site's atoms differ, the largest is given. An NQR line leaves out the hyperfine field of that order, which would split it.", "The remaining notes are on the crystal's structure and ground state.", "In our tests on oxides, the gap in r²SCAN with a U missed measured ones by 0.5 eV on average, and was about as often too wide as too narrow.", "r²SCAN+U can choose the wrong magnetic order, or give one to a crystal that really has none."], "structure": {"cell": {"a": 5.551, "c": 13.277}, "sites": [["La", "6c", 0, 0, 0.2505], ["Zn", "3a", 0, 0, 0], ["Mn", "3b", 0, 0, 0.5], ["O", "18f", 0.016, 0.4437, 0.2479]], "relaxed_in": "r²SCAN+U (U = 1.7 eV on Mn)", "starting_structure": "a calculated one from the Materials Project"}, "values": {"sites": {"La": {"Vzz_1e21_V_per_m2": 8.47, "asymmetry": 0.0, "isotope": "139La", "quadrupole_coupling_size_MHz": 42.2, "highest_NQR_line_MHz": 9.04}, "Zn": {"Vzz_1e21_V_per_m2": 0.89, "asymmetry": 0.0, "isotope": "67Zn", "quadrupole_coupling_size_MHz": 2.61, "highest_NQR_line_MHz": 0.784}, "Mn": {"Vzz_1e21_V_per_m2": 0.39, "asymmetry": 0.0, "Vzz_axis": "along c", "isotope": "55Mn", "quadrupole_coupling_size_MHz": 3.08, "highest_NQR_line_MHz": 0.924}, "O": {"Vzz_1e21_V_per_m2": 6.64, "asymmetry": 0.18, "isotope": "17O", "quadrupole_coupling_size_MHz": 4.11, "highest_NQR_line_MHz": 1.23}}}, "ground_state": {"method": "r²SCAN+U", "program": "dft", "energy_above_hull_meV_per_atom": 0, "magnetic_order": "antiferromagnetic"}, "notes_on_the_results": {"notes": ["By Löwdin's projections, Mn's d orbitals hold 4.99 electrons, and dxy + dx²−y² − (dxz + dyz)/2 − dz² is −0.01, with z along the axis of Vzz. These counts move charge from anions to cations, so they compare only between sites with like neighbours, and to about 0.03 electron. A positive imbalance makes Vzz more positive, but uneven p orbitals, which aren't counted, often outweigh it."]}, "run_times": {"this_property": ["r²SCAN+U single point with electric field gradients (20 atoms, 200 k-points, spin-polarised): 14 s on 16 vCPUs (AMD EPYC).", "r²SCAN+U single point (20 atoms, 200 k-points, spin-polarised): 18 s on 16 vCPUs (AMD EPYC).", "Together these used 8.5 vCPU-minutes."]}}